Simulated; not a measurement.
{"formula": "TaW2Mo", "space_group": "Immm", "property": "surface energy and work function", "of": {"face": "(0 0 1)", "terminations": ["TaMo, with 2 W at 2.27 Å beneath it as cut", "2 W, with TaMo at 2.27 Å beneath it as cut"]}, "method": {"name": "r²SCAN on a slab", "program": "dft", "known_error": "In our r²SCAN tests, work functions were 0.2 eV too low on average and up to 0.7 (37 faces of 16 crystals), and five elements' mean surface energies within 21% of measurement; compounds' are untested."}, "notes": ["The surface stress is rough: in our test on one face of a metal, it went from 0.8 to 1.9 N/m with the mesh and the thickness.", "The cut breaks 27.9 Ta–W (2.80 to 3.17 Å) and 27.9 W–Mo (2.74 to 3.22 Å) bonds per nm², for the two new faces together.", "The slab's two sides differ, so its energy and stress are their means, and any pair of numbers is in the order of the terminations.", "The slab is bare and stoichiometric. A learned potential (PET-OMat) chose its cut and starting positions, from which r²SCAN relaxed it, with its middle held. A reconstruction may have been missed, and no other thickness was tried.", "The values leave out spin–orbit coupling."], "values": {"mean_surface_energy_J_per_m2": 3.25, "work_function_eV": [4.66, 4.85], "mean_tensile_surface_stress_averaged_over_directions_N_per_m": 4.3, "outer_atoms_move_out_from_slab_middle_A": [{"Ta": -0.03, "Mo": -0.09}, {"W": -0.06}]}, "structure": {"cell": {"a": 3.189, "b": 4.493, "c": 9.076}, "sites": [["Ta", "2a", 0, 0, 0], ["W", "4j", 0.5, 0, 0.2541], ["Mo", "2c", 0.5, 0.5, 0]], "relaxed_in": "r²SCAN", "starting_structure": "a calculated one from the Alexandria database", "slab": {"atoms": 12, "thickness_A": 13.6, "surface_cell": {"a": 3.19, "b": 4.49, "gamma": 90.0}}}, "ground_state": {"method": "r²SCAN", "program": "dft", "energy_above_hull_meV_per_atom": 6, "magnetic_order": "none"}, "run_times": {"this_property": ["The learned potential PET-OMat, first guess at the structure, which DFT may not use (4 atoms): 11 s on 4 vCPUs (AMD EPYC).", "The learned potential PET-OMat, screening and relaxations of candidate slabs, 4 runs (at most 112 atoms): from 20 s (1 face) to 1.7 min (13 faces) on 16 vCPUs, summing to 2.8 min.", "r²SCAN relaxation in a fixed cell, 6 runs (cell with vacuum): from 36 s (12 atoms, 108 k-points, 5 steps) to 2.2 min (40 atoms, 35 k-points, 6 steps) on 16 vCPUs (Intel Xeon), summing to 7.2 min.", "r²SCAN single point, 4 runs: from 34 s (4 atoms, 3,718 k-points) to 49 s (4 atoms, 3,315 k-points) on 4 vCPUs (AMD EPYC), summing to 2.9 min.", "r²SCAN single point, 7 runs: from 31 s (8 atoms, 1,694 k-points) to 4.1 min (40 atoms, 77 k-points, cell with vacuum) on 16 vCPUs (Intel Xeon), summing to 12 min.", "Together these used 6.1 vCPU-hours.", "These runs were for 6 cuts of its faces together."]}}